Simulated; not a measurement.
{"formula": "SrAgSn2", "space_group": "Cmcm", "property": "relaxed structure and formation energy", "method": {"name": "r²SCAN", "program": "dft", "known_error": "On alloys and other crystals with few anions or none in our tests, it missed measured formation enthalpies by 0.05 eV per atom and volumes by 1.5% on average. Its competing phases and elements may have used one too. Put on one zero, their energies agreed within 0.13 meV per atom in nine of ten, but about one magnetic run in fifty ended in another state."}, "notes": ["A learned potential took the relaxation's first steps, and DFT finished it. No distortion of lower symmetry was looked for, except any that an order of spins or orbitals brings, so the crystal may be unstable against one.", "The values with spin–orbit coupling rest on a further run, with no atom moved. All the others leave it out.", "The hull is built from a list of measured and predicted phases of these elements, in the same method. Most of those were relaxed by a learned potential and then loosely by DFT, which in a few left the potential's cell as it was.", "In our tests the cohesive energies of 22 transition metals missed by 0.4 eV per atom on average, and a compound carries its elements' errors in proportion.", "The states at the Fermi level are averaged over about 0.1 eV.", "A label such as Sn1 counts that element's sites, in the structure's order.", "Our list of phases has no other structure of this formula, so none was compared.", "r²SCAN puts grey tin, the reference for Sn, about 0.1 eV per atom too far below white tin, the metal (against the real difference in Mehl et al., arXiv:2010.07168). So a metal's formation energy can be about 0.1 eV too high for each Sn atom, as our fit to measured intermetallics also finds, with a wide scatter. That changes its energy above the hull only where elemental Sn is a competing phase."], "structure": {"cell": {"a": 4.721, "b": 20.673, "c": 4.575}, "sites": [["Sr", "4c", 0, 0.1048, 0.25], ["Ag", "4c", 0, 0.3303, 0.25], ["Sn", "4c", 0, 0.4605, 0.25], ["Sn", "4c", 0, 0.7515, 0.25]], "relaxed_in": "r²SCAN", "before_relaxation": {"source": "a guess, made by putting other elements into another crystal's structure, and relaxing or resizing it with learned potentials", "space_group": "Cmcm", "cell": {"a": 4.724, "b": 20.268, "c": 4.681}, "sites": [["Sr", "4c", 0, 0.1063, 0.25], ["Ag", "4c", 0, 0.3292, 0.25], ["Sn", "4c", 0, 0.4616, 0.25], ["Sn", "4c", 0, 0.7494, 0.25]]}}, "values": {"formation_energy_eV_per_atom": -0.459, "energy_above_hull_meV_per_atom": 5, "cohesive_energy_eV_per_atom": 3.26, "band_gap_eV": 0.0, "states_at_fermi_level_per_eV_per_atom": 0.31, "unenhanced_sommerfeld_coefficient_mJ_per_K2_per_mol_of_atoms": 0.73, "density_g_per_cm3": 6.44, "volume_Å3_per_atom": 27.9, "magnetic_order": "none", "formation_energy_with_spin_orbit_eV_per_atom": -0.46, "band_gap_with_spin_orbit_eV": 0.0, "states_at_fermi_level_with_spin_orbit_per_eV_per_atom": 0.3, "dimensions_of_bonding": 3, "is_polar": false, "nearest_neighbours_Å": {"Ag–Sn": 2.69, "Sr–Ag": 3.55}, "neighbours": {"Sr": "4 Ag at 3.55 Å and 10 Sn at 3.55 to 3.84 Å", "Ag": "5 Sn (1 at 2.69, 2 at 2.84 and 2 at 2.87 Å) and 4 Sr at 3.55 Å", "Sn1": "1 Ag at 2.69 Å, 2 Sn at 2.81 Å and 6 Sr (4 at 3.55 and 2 at 3.80 Å)", "Sn2": "4 Ag (2 at 2.84 and 2 at 2.87 Å), 4 Sn at 3.29 Å and 4 Sr (2 at 3.75 and 2 at 3.84 Å) [distorted cuboctahedron]"}, "lowest_mixture_of_other_formulas": [{"formula": "SrAg2Sn2", "space_group": "I4/mmm", "share_of_atoms": 0.625, "formation_energy_eV_per_atom": -0.381, "structure_is_from": "the Materials Project"}, {"formula": "SrSn2", "space_group": "P6_3mc", "share_of_atoms": 0.375, "formation_energy_eV_per_atom": -0.604, "structure_is_by_analogy": true}], "energy_above_that_mixture_meV_per_atom": 5}, "notes_on_the_results": {"notes": ["The formation energy is relative to fcc Sr (ferromagnetic in r²SCAN, unlike the real metal; the moments lower it by about 8 meV per atom), fcc Ag and grey Sn.", "The relaxed crystal is itself among the listed phases, one built by analogy with a form of SrCuSn₂.", "No moments survive from a start with parallel spins."]}, "run_times": {"relaxation_and_ground_state": ["The learned potential PET-MAD, first guess at the structure, which DFT may not use (8 atoms): 13 s on 4 vCPUs (AMD EPYC).", "r²SCAN single point, 4 runs (8 atoms): from 10 s (144 k-points, light settings) to 22 s (432 k-points) on 4 vCPUs (AMD EPYC), summing to 62 s.", "r²SCAN relaxation (8 atoms, 160 k-points, 6 steps): 11 s on 16 vCPUs (AMD EPYC).", "r²SCAN single point with band energies (8 atoms, 196 k-points, bands at 187 k-points): 17 s on 16 vCPUs (AMD EPYC).", "r²SCAN single point with density of states (8 atoms, 100 k-points, 800-point k-mesh for the density of states): 11 s on 16 vCPUs (AMD EPYC).", "r²SCAN+SOC single point with density of states (8 atoms, 100 k-points, 800-point k-mesh for the density of states): 31 s on 16 vCPUs (AMD EPYC).", "Together these used 24 vCPU-minutes."]}}